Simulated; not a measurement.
{"formula": "LaSiTe3", "space_group": "P2_1/c", "property": "dielectric response", "method": {"name": "r²SCAN perturbation theory for the field, and r²SCAN+rVV10 finite displacements for the vibrations, at 0 K", "program": "dft", "known_error": "In our tests against measurements, in r²SCAN, electronic permittivities of main-group and closed-shell compounds were typically 4% too high (65 crystals), and static ones under 20 were 4% off (85, mostly measured at room temperature)."}, "notes": ["The indices and the reflectance, at normal incidence, hold well below the gap and above the vibrations, and the polarisability is by Clausius and Mossotti's relation. A single permittivity is a mean over directions, and the single index and the reflectance follow from the mean electronic permittivity. The principal indices are listed lowest first, and the birefringence is their spread.", "Tensors have x along a and y in the plane of a and b, and a Born tensor is that of the atom at its site's listed position, with a row for each direction of the field. An element's sites are numbered in the structure's order.", "The listed frequencies are harmonic, at Γ and transverse, with each degenerate set given once. Stability away from Γ wasn't calculated.", "The values leave out spin–orbit coupling.", "The remaining notes are on the crystal's structure and ground state.", "The gap in r²SCAN+rVV10 is typically 20 to 30% too narrow, by our tests.", "With spin–orbit coupling a gap in r²SCAN+rVV10 is usually too narrow, so it needn't be nearer the real one than the gap without."], "structure": {"cell": {"a": 7.375, "b": 8.463, "c": 12.472, "beta": 124.43}, "sites": [["La", "4e", 0.2092, 0.1228, 0.2505], ["Si", "4e", 0.1337, 0.5936, 0.0623], ["Te", "4e", 0.09, 0.1828, 0.9389], ["Te", "4e", 0.2887, 0.6892, 0.9397], ["Te", "4e", 0.4122, 0.0266, 0.777]], "relaxed_in": "r²SCAN+rVV10", "starting_structure": "a calculated one from the Alexandria database"}, "values": {"static_permittivity": 15.4, "electronic_permittivity": 9.36, "ionic_permittivity": 6.04, "refractive_index": 3.06, "principal_refractive_indices": [3.026, 3.071, 3.081], "birefringence": 0.055, "reflectance_below_the_gap": 0.257, "electronic_polarisability_Å3_per_formula_unit": 28.2, "static_permittivity_tensor": [[16.4, 0, 0.5], [0, 14.5, 0], [0.5, 0, 15.3]], "electronic_permittivity_tensor": [[9.16, 0, 0.01], [0, 9.43, 0], [0.01, 0, 9.49]], "born_charges_e": [{"site": "La", "mean": 4.18, "tensor": [[4.25, -0.09, -0.21], [0.1, 4.38, -0.08], [0.09, -0.83, 3.91]]}, {"site": "Si", "mean": 1.68, "tensor": [[1.77, -0.49, -0.13], [-0.58, 1.73, -0.52], [-0.25, -0.24, 1.55]]}, {"site": "Te1", "mean": -1.97, "tensor": [[-1.67, 0, 0.65], [0.02, -2.37, -0.27], [0.61, -0.13, -1.88]]}, {"site": "Te2", "mean": -1.92, "tensor": [[-1.94, 0.59, -0.12], [0.33, -1.54, -0.08], [-0.2, -0.33, -2.26]]}, {"site": "Te3", "mean": -1.97, "tensor": [[-2.41, 0.52, -0.19], [0.76, -2.19, -0.16], [-0.25, -0.3, -1.32]]}], "infrared_active_frequencies_cm-1": [47, 49, 52, 61, 64, 75, 76, 79, 82, 84, 89, 92, 97, 98, 98, 105, 108, 111, 130, 130, 134, 225, 229, 354, 359, 378, 382], "permittivity_that_each_adds": [0.44, 0.04, 0.04, 0.15, 0.01, 0.03, 0.05, 0.37, 0.08, 0.15, 0.01, 0.66, 0.08, 0.78, 0.31, 0.0, 0.0, 0.9, 0.14, 0.47, 0.91, 0.05, 0.07, 0.13, 0.03, 0.07, 0.05], "other_optical_frequencies_cm-1": [46, 52, 53, 55, 60, 71, 75, 78, 79, 81, 87, 88, 94, 99, 101, 109, 111, 114, 119, 121, 130, 130, 148, 149, 354, 357, 379, 384, 492, 493], "highest_polar_longitudinal_frequency_cm-1": 386}, "ground_state": {"method": "r²SCAN+rVV10", "program": "dft", "energy_above_hull_meV_per_atom": 1, "magnetic_order": "none"}, "notes_on_the_results": {"notes": ["Of the 6.04 that the ions add to the mean permittivity, 0.91 comes from the vibration at 134 cm⁻¹ (kinetic energy 62% Te and 37% La), 0.90 from that at 111 cm⁻¹ (63% Te and 30% La) and 0.78 from that at 98 cm⁻¹ (58% Te and 34% La). The lowest vibration that adds 0.1 or more is at 47 cm⁻¹ (73% Te and 24% La), and adds 0.44. The polar vibrations' mean frequency, weighted by what each adds and taken over inverse squares, is 90 cm⁻¹.", "The lowest optical vibration's kinetic energy is 64% Te and 34% La, and the highest one's 99% Si.", "The structure's symmetry forbids piezoelectricity."]}, "run_times": {"this_property": ["r²SCAN+rVV10 finite-difference Γ-point phonons with their ground state (20 atoms, 24 k-points): 13 s on one H100 GPU.", "r²SCAN DFPT permittivity and Born charges with their ground state (20 atoms, 24 k-points, further k-points of its own for the field's response): 6 s on one H100 GPU.", "Together these used 19 s of an H100."]}}